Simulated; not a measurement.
{"formula": "TiFeAs", "space_group": "P4/nmm", "property": "altermagnetism and spin splitting", "method": {"name": "r²SCAN", "program": "dft", "known_error": "Its classing of a given order agreed with a second analysis for all 137 antiferromagnets in our tests, so it is as sure as the calculated order and structure."}, "notes": ["These values belong to the calculated collinear order, which may well not be the real one, and another order would have others.", "The remaining notes are on the crystal's structure and ground state.", "r²SCAN puts the magnetic metals Cr, Fe and Co too low in energy beside many of their compounds, so one that has been made can seem unstable, most of all where that element is among its competing phases.", "In square sheets of Fe in tetrahedra, r²SCAN gives moments that are too large, and often a gap. Real crystals with such sheets are mostly metals, with smaller moments or, as in FeSe and LiFeAs, no magnetic order.", "r²SCAN can give a metal moments that are too large, or that the real one lacks, and can choose the wrong order."], "values": {"is_altermagnet": false, "largest_spin_moment_within_a_sphere_μB": 2.63}, "structure": {"origin_choice": 2, "cell": {"a": 3.603, "c": 6.619}, "sites": [["Ti", "2c", 0.25, 0.25, 0.348], ["Fe", "2a", 0.75, 0.25, 0], ["As", "2c", 0.25, 0.25, 0.7379]], "relaxed_in": "r²SCAN", "starting_structure": "a calculated one from the Alexandria database"}, "ground_state": {"method": "r²SCAN", "program": "dft", "energy_above_hull_meV_per_atom": 26, "magnetic_order": "antiferromagnetic"}, "notes_on_the_results": {"notes": ["In the calculated order, spins are parallel out to 5.70 Å, and opposed in all of the Fe–Fe pairs at 6.62 Å and in all at 7.09 Å. The real crystal's pattern can be another.", "It isn't an altermagnet, since a translation takes one spin's atoms to the other's, which makes the two spins' bands the same at every k-point. None of the orders that were searched is one."]}}